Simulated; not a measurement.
{"material": "amorphous In₀.₅Mg₀.₅O₀.₇₆N₀.₃₃ on GaN", "family": "amorphous insulators on GaN and silicon carbide", "design": {"channel": "GaN", "host": "Mg", "guest": "In", "share": 0.5, "nitrogen": 0.3}, "what": "one periodic stack of amorphous In₀.₅Mg₀.₅O₀.₇₆N₀.₃₃ and GaN(0001), with two interfaces", "formula": "Ga120In33Mg33H18N143O57", "method": "Quenched from the melt with the learned potential PET-MAD, and partly relaxed in r²SCAN with the channel's inner planes held. The barriers use this stack's line-up, HSE06 edges for the channel, and dielectric-dependent PBE0 edges for the vibrating glass. The channel is two mirrored halves, whose backs are capped with hydrogen and face each other across a gap.", "check_against_measurements": {"summary": "Barriers for holes were compared with 18 photoemission values from three groups, mostly of simple oxides on GaN. A change of insulator within one group's values was 0.63 eV off, against 1.03 eV for predicting no change, but among the metal oxides alone it was hardly better than predicting no change. Barriers for electrons failed the same check (1.6 eV off, no better than no change), and oxynitrides, the interface's own dipole and the other properties are unchecked.", "properties": {"barrier for holes": {"bar": "missed, with an error in a change of 0.63 eV, where 0.5 was allowed and predicting no change gives 1.03", "least_change_taken_as_resolved": "0.65 eV"}}, "failed": {"barrier for electrons": "an error in a change of 1.63 eV, against a bar of 0.50 and 1.60 for predicting no change"}}, "known_limit": "Against 12 measured cases on GaN and SiC, ten of this method's conduction edges were within about 0.8 eV, as often high as low. MgO's was about 3 eV too low, and that of an oxide of Al and Ti 1.5 eV too high. So a change in the barrier for electrons between insulators was no better than predicting none.", "caveats": ["By our own rule, a cell is partly crystallised if its cations' strongest Bragg peak is over half a perfect crystal's. Glassy ones have 0.15 to 0.4 of it, and some lie between.", "The hybrid's gaps of these glasses can miss those of real films by about 2 eV either way. Silica's is 9.9 eV against a measured 8.9 (Afanas'ev and Stesmans, 2000), and MgO's barriers on GaN are 2.3 eV for holes and 0.1 for electrons, against a measured 1.2 and 2.8 (Supardan and colleagues, 2019)."], "why_null": "On GaN, this method put the conduction edge about 3 eV too low for MgO, and 1.5 eV too high for an oxide of Al and Ti, so it gives no barrier for electrons for insulators like those.", "against_photoemission": "This very pair wasn't compared. In the check's MgO on GaN, the insulator's conduction edge over the channel's valence edge is 2.91 eV below one group's measured value, and the barrier for holes is 1.12 eV above one group's measured value. Nitrogen moves the valence edge, and this design may miss by another amount.", "quench_ps": 13.8, "partly_crystallised": false, "strongest_bragg_peak_of_the_cations": 0.43, "barriers_ev": {"electrons": null, "holes": 0.695}, "r2scan_gap_at_one_k_point_ev": 1.011, "largest_force_left_ev_angstrom": 0.035, "structure_from_learned_potential": {"lattice_angstrom": [[9.567, 5.524, 0.0], [-9.567, 5.524, 0.0], [0.0, 0.0, 49.321]], "sites_fractional": [["Ga", 0.9991, 0.4963, 0.5687], ["Ga", 0.1639, 0.824, 0.5698], ["Ga", 0.9968, 0.9906, 0.5716], ["Ga", 0.1645, 0.3284, 0.5702], ["Ga", 0.3336, 0.6626, 0.5703], ["Ga", 0.3305, 0.1581, 0.5671], ["Ga", 0.4949, 0.4926, 0.5689], ["Ga", 0.6658, 0.8258, 0.569], ["Ga", 0.4986, 0.9947, 0.5681], ["Ga", 0.6635, 0.3257, 0.57], ["Ga", 0.8274, 0.6575, 0.5682], ["Ga", 0.8312, 0.1584, 0.5666], ["N", 0.1668, 0.6599, 0.5558], ["N", 0.3302, 0.9919, 0.5554], ["N", 0.1631, 0.16, 0.5565], ["N", 0.3299, 0.495, 0.5564], ["N", 0.4998, 0.828, 0.5562], ["N", 0.4984, 0.3268, 0.5561], ["N", 0.6621, 0.6587, 0.5555], ["N", 0.8324, 0.9914, 0.5556], ["N", 0.6646, 0.1624, 0.5554], ["N", 0.8297, 0.4916, 0.5562], ["N", 0.9966, 0.8253, 0.5563], ["N", 0.9986, 0.3291, 0.5558], ["Ga", 0.1671, 0.6661, 0.5165], ["Ga", 0.3326, 0.9985, 0.5161], ["Ga", 0.1653, 0.1657, 0.5168], ["Ga", 0.3325, 0.4995, 0.5168], ["Ga", 0.4999, 0.8322, 0.5166], ["Ga", 0.5003, 0.3329, 0.5164], ["Ga", 0.6662, 0.6659, 0.5162], ["Ga", 0.8337, 0.9983, 0.5163], ["Ga", 0.6663, 0.1666, 0.5161], ["Ga", 0.8329, 0.4988, 0.5165], ["Ga", 1.0, 0.833, 0.5169], ["Ga", 0.0006, 0.3334, 0.5164], ["N", 0.0, 0.5, 0.5032], ["N", 0.1667, 0.8333, 0.5032], ["N", 0.0, 0.0, 0.5032], ["N", 0.1667, 0.3333, 0.5032], ["N", 0.3333, 0.6667, 0.5032], ["N", 0.3333, 0.1667, 0.5032], ["N", 0.5, 0.5, 0.5032], ["N", 0.6667, 0.8333, 0.5032], ["N", 0.5, 0.0, 0.5032], ["N", 0.6667, 0.3333, 0.5032], ["N", 0.8333, 0.6667, 0.5032], ["N", 0.8333, 0.1667, 0.5032], ["Ga", 0.0, 0.5, 0.4636], ["Ga", 0.1667, 0.8333, 0.4636], ["Ga", 0.0, 0.0, 0.4636], ["Ga", 0.1667, 0.3333, 0.4636], ["Ga", 0.3333, 0.6667, 0.4636], ["Ga", 0.3333, 0.1667, 0.4636], ["Ga", 0.5, 0.5, 0.4636], ["Ga", 0.6667, 0.8333, 0.4636], ["Ga", 0.5, 0.0, 0.4636], ["Ga", 0.6667, 0.3333, 0.4636], ["Ga", 0.8333, 0.6667, 0.4636], ["Ga", 0.8333, 0.1667, 0.4636], ["N", 0.1667, 0.6667, 0.4506], ["N", 0.3333, 1.0, 0.4506], ["N", 0.1667, 0.1667, 0.4506], ["N", 0.3333, 0.5, 0.4506], ["N", 0.5, 0.8333, 0.4506], ["N", 0.5, 0.3333, 0.4506], ["N", 0.6667, 0.6667, 0.4506], ["N", 0.8333, 1.0, 0.4506], ["N", 0.6667, 0.1667, 0.4506], ["N", 0.8333, 0.5, 0.4506], ["N", 0.0, 0.8333, 0.4506], ["N", 1.0, 0.3333, 0.4506], ["Ga", 0.1667, 0.6667, 0.4109], ["Ga", 0.3333, 1.0, 0.4109], ["Ga", 0.1667, 0.1667, 0.4109], ["Ga", 0.3333, 0.5, 0.4109], ["Ga", 0.5, 0.8333, 0.4109], ["Ga", 0.5, 0.3333, 0.4109], ["Ga", 0.6667, 0.6667, 0.4109], ["Ga", 0.8333, 1.0, 0.4109], ["Ga", 0.6667, 0.1667, 0.4109], ["Ga", 0.8333, 0.5, 0.4109], ["Ga", 0.0, 0.8333, 0.4109], ["Ga", 1.0, 0.3333, 0.4109], ["N", 0.0, 0.5, 0.3979], ["N", 0.1667, 0.8333, 0.3979], ["N", 0.0, 0.0, 0.3979], ["N", 0.1667, 0.3333, 0.3979], ["N", 0.3333, 0.6667, 0.3979], ["N", 0.3333, 0.1667, 0.3979], ["N", 0.5, 0.5, 0.3979], ["N", 0.6667, 0.8333, 0.3979], ["N", 0.5, 0.0, 0.3979], ["N", 0.6667, 0.3333, 0.3979], ["N", 0.8333, 0.6667, 0.3979], ["N", 0.8333, 0.1667, 0.3979], ["Ga", 0.0, 0.5, 0.3582], ["Ga", 0.1667, 0.8333, 0.3582], ["Ga", 0.0, 0.0, 0.3582], ["Ga", 0.1667, 0.3333, 0.3582], ["Ga", 0.3333, 0.6667, 0.3582], ["Ga", 0.3333, 0.1667, 0.3582], ["Ga", 0.5, 0.5, 0.3582], ["Ga", 0.6667, 0.8333, 0.3582], ["Ga", 0.5, 0.0, 0.3582], ["Ga", 0.6667, 0.3333, 0.3582], ["Ga", 0.8333, 0.6667, 0.3582], ["Ga", 0.8333, 0.1667, 0.3582], ["N", 0.1667, 0.6667, 0.3453], ["N", 0.3333, 1.0, 0.3453], ["N", 0.1667, 0.1667, 0.3453], ["N", 0.3333, 0.5, 0.3453], ["N", 0.5, 0.8333, 0.3453], ["N", 0.5, 0.3333, 0.3453], ["N", 0.6667, 0.6667, 0.3453], ["N", 0.8333, 1.0, 0.3453], ["N", 0.6667, 0.1667, 0.3453], ["N", 0.8333, 0.5, 0.3453], ["N", 0.0, 0.8333, 0.3453], ["N", 1.0, 0.3333, 0.3453], ["H", 0.3333, 1.0, 0.3246], ["H", 0.1667, 0.1667, 0.3246], ["H", 0.3333, 0.5, 0.3246], ["H", 0.5, 0.8333, 0.3246], ["H", 0.6667, 0.6667, 0.3246], ["H", 0.6667, 0.1667, 0.3246], ["H", 0.8333, 0.5, 0.3246], ["H", 0.0, 0.8333, 0.3246], ["H", 1.0, 0.3333, 0.3246], ["Ga", 0.9998, 0.4989, 0.9994], ["Ga", 0.1688, 0.8332, 0.0007], ["Ga", 0.0037, 0.0017, 0.0002], ["Ga", 0.168, 0.3333, 0.9991], ["Ga", 0.3332, 0.6666, 0.9984], ["Ga", 0.3372, 0.1684, 0.9991], ["Ga", 0.5014, 0.5018, 0.0016], ["Ga", 0.6673, 0.8318, 0.0001], ["Ga", 0.5039, 0.0017, 1.0], ["Ga", 0.6697, 0.3322, 0.9984], ["Ga", 0.8389, 0.6675, 0.9993], ["Ga", 0.8326, 0.1627, 0.0018], ["N", 0.1674, 0.6651, 0.0126], ["N", 0.3358, 0.0019, 0.0127], ["N", 0.1705, 0.1689, 0.0126], ["N", 0.332, 0.5005, 0.0125], ["N", 0.4996, 0.8314, 0.0127], ["N", 0.5015, 0.3336, 0.0128], ["N", 0.6703, 0.6672, 0.0132], ["N", 0.8352, 0.9966, 0.0135], ["N", 0.6679, 0.1664, 0.0138], ["N", 0.8353, 0.4996, 0.0132], ["N", 0.0037, 0.8358, 0.0132], ["N", 0.0021, 0.3329, 0.0126], ["Ga", 0.1668, 0.6661, 0.0523], ["Ga", 0.3339, 0.0006, 0.0523], ["Ga", 0.1676, 0.1672, 0.0523], ["Ga", 0.3328, 0.5003, 0.0523], ["Ga", 0.4998, 0.8329, 0.0522], ["Ga", 0.5006, 0.3329, 0.0523], ["Ga", 0.6678, 0.6671, 0.0525], ["Ga", 0.8335, 0.9992, 0.0528], ["Ga", 0.6665, 0.167, 0.0527], ["Ga", 0.8334, 0.4997, 0.0522], ["Ga", 0.0002, 0.8334, 0.0526], ["Ga", 0.0007, 0.3338, 0.0524], ["N", 0.0, 0.5, 0.0656], ["N", 0.1667, 0.8333, 0.0656], ["N", 0.0, 0.0, 0.0656], ["N", 0.1667, 0.3333, 0.0656], ["N", 0.3333, 0.6667, 0.0656], ["N", 0.3333, 0.1667, 0.0656], ["N", 0.5, 0.5, 0.0656], ["N", 0.6667, 0.8333, 0.0656], ["N", 0.5, 0.0, 0.0656], ["N", 0.6667, 0.3333, 0.0656], ["N", 0.8333, 0.6667, 0.0656], ["N", 0.8333, 0.1667, 0.0656], ["Ga", 0.0, 0.5, 0.1053], ["Ga", 0.1667, 0.8333, 0.1053], ["Ga", 0.0, 0.0, 0.1053], ["Ga", 0.1667, 0.3333, 0.1053], ["Ga", 0.3333, 0.6667, 0.1053], ["Ga", 0.3333, 0.1667, 0.1053], ["Ga", 0.5, 0.5, 0.1053], ["Ga", 0.6667, 0.8333, 0.1053], ["Ga", 0.5, 0.0, 0.1053], ["Ga", 0.6667, 0.3333, 0.1053], ["Ga", 0.8333, 0.6667, 0.1053], ["Ga", 0.8333, 0.1667, 0.1053], ["N", 0.1667, 0.6667, 0.1183], ["N", 0.3333, 1.0, 0.1183], ["N", 0.1667, 0.1667, 0.1183], ["N", 0.3333, 0.5, 0.1183], ["N", 0.5, 0.8333, 0.1183], ["N", 0.5, 0.3333, 0.1183], ["N", 0.6667, 0.6667, 0.1183], ["N", 0.8333, 1.0, 0.1183], ["N", 0.6667, 0.1667, 0.1183], ["N", 0.8333, 0.5, 0.1183], ["N", 0.0, 0.8333, 0.1183], ["N", 1.0, 0.3333, 0.1183], ["Ga", 0.1667, 0.6667, 0.158], ["Ga", 0.3333, 1.0, 0.158], ["Ga", 0.1667, 0.1667, 0.158], ["Ga", 0.3333, 0.5, 0.158], ["Ga", 0.5, 0.8333, 0.158], ["Ga", 0.5, 0.3333, 0.158], ["Ga", 0.6667, 0.6667, 0.158], ["Ga", 0.8333, 1.0, 0.158], ["Ga", 0.6667, 0.1667, 0.158], ["Ga", 0.8333, 0.5, 0.158], ["Ga", 0.0, 0.8333, 0.158], ["Ga", 1.0, 0.3333, 0.158], ["N", 0.0, 0.5, 0.171], ["N", 0.1667, 0.8333, 0.171], ["N", 0.0, 0.0, 0.171], ["N", 0.1667, 0.3333, 0.171], ["N", 0.3333, 0.6667, 0.171], ["N", 0.3333, 0.1667, 0.171], ["N", 0.5, 0.5, 0.171], ["N", 0.6667, 0.8333, 0.171], ["N", 0.5, 0.0, 0.171], ["N", 0.6667, 0.3333, 0.171], ["N", 0.8333, 0.6667, 0.171], ["N", 0.8333, 0.1667, 0.171], ["Ga", 0.0, 0.5, 0.2106], ["Ga", 0.1667, 0.8333, 0.2106], ["Ga", 0.0, 0.0, 0.2106], ["Ga", 0.1667, 0.3333, 0.2106], ["Ga", 0.3333, 0.6667, 0.2106], ["Ga", 0.3333, 0.1667, 0.2106], ["Ga", 0.5, 0.5, 0.2106], ["Ga", 0.6667, 0.8333, 0.2106], ["Ga", 0.5, 0.0, 0.2106], ["Ga", 0.6667, 0.3333, 0.2106], ["Ga", 0.8333, 0.6667, 0.2106], ["Ga", 0.8333, 0.1667, 0.2106], ["N", 0.1667, 0.6667, 0.2236], ["N", 0.3333, 1.0, 0.2236], ["N", 0.1667, 0.1667, 0.2236], ["N", 0.3333, 0.5, 0.2236], ["N", 0.5, 0.8333, 0.2236], ["N", 0.5, 0.3333, 0.2236], ["N", 0.6667, 0.6667, 0.2236], ["N", 0.8333, 1.0, 0.2236], ["N", 0.6667, 0.1667, 0.2236], ["N", 0.8333, 0.5, 0.2236], ["N", 0.0, 0.8333, 0.2236], ["N", 1.0, 0.3333, 0.2236], ["H", 0.3333, 1.0, 0.2443], ["H", 0.1667, 0.1667, 0.2443], ["H", 0.3333, 0.5, 0.2443], ["H", 0.5, 0.8333, 0.2443], ["H", 0.6667, 0.6667, 0.2443], ["H", 0.6667, 0.1667, 0.2443], ["H", 0.8333, 0.5, 0.2443], ["H", 0.0, 0.8333, 0.2443], ["H", 1.0, 0.3333, 0.2443], ["O", 0.5161, 0.1157, 0.713], ["O", 0.0502, 0.8929, 0.9144], ["Mg", 0.9994, 0.0055, 0.7719], ["Mg", 0.876, 0.4849, 0.7274], ["O", 0.6991, 0.3026, 0.81], ["In", 0.3287, 0.9717, 0.6255], ["O", 0.6643, 0.8333, 0.9622], ["In", 0.9895, 0.8111, 0.6253], ["O", 0.1356, 0.0314, 0.703], ["Mg", 0.6685, 0.0953, 0.7336], ["In", 0.2578, 0.6949, 0.8249], ["O", 0.0195, 0.6932, 0.7137], ["In", 0.8844, 0.2393, 0.6828], ["Mg", 0.6758, 0.1485, 0.6245], ["O", 0.6659, 0.663, 0.9183], ["N", 0.1611, 0.805, 0.6076], ["O", 0.6732, 0.136, 0.9179], ["In", 0.338, 0.5877, 0.766], ["O", 0.4985, 0.5139, 0.9639], ["O", 0.3567, 0.9828, 0.917], ["O", 0.3512, 0.0137, 0.8132], ["N", 0.6698, 0.3242, 0.9607], ["O", 0.1765, 0.8331, 0.963], ["N", 0.3366, 0.4207, 0.7879], ["In", 0.4236, 0.5056, 0.828], ["Mg", 0.6695, 0.9979, 0.9446], ["In", 0.3366, 0.111, 0.6896], ["In", 0.2007, 0.8503, 0.8892], ["In", 0.5067, 0.9578, 0.6845], ["In", 0.031, 0.3172, 0.7376], ["O", 0.4932, 0.4871, 0.606], ["Mg", 0.0211, 0.6733, 0.9438], ["Mg", 0.579, 0.5061, 0.8905], ["Mg", 0.5746, 0.3026, 0.7264], ["N", 0.1055, 0.1972, 0.7547], ["Mg", 0.7153, 0.6657, 0.8424], ["N", 0.5898, 0.6853, 0.6618], ["In", 0.538, 0.5087, 0.6894], ["In", 0.657, 0.3251, 0.8532], ["Mg", 0.5021, 0.9888, 0.8362], ["N", 0.8378, 0.2843, 0.7219], ["N", 0.878, 0.3715, 0.8616], ["N", 0.9585, 0.6672, 0.6562], ["N", 0.4429, 0.5697, 0.7259], ["N", 0.6386, 0.9295, 0.7116], ["Mg", 0.767, 0.1774, 0.8002], ["Mg", 0.986, 0.1617, 0.9443], ["O", 0.3672, 0.83, 0.8611], ["O", 0.6281, 0.0633, 0.7721], ["N", 0.3209, 0.9391, 0.668], ["In", 0.9976, 0.988, 0.8836], ["Mg", 0.8424, 0.645, 0.6891], ["N", 0.2547, 0.5221, 0.8465], ["In", 0.1516, 0.5016, 0.933], ["Mg", 0.6509, 0.6333, 0.6256], ["In", 0.6438, 0.7671, 0.732], ["N", 0.0526, 0.8464, 0.7671], ["O", 0.6302, 0.4514, 0.6548], ["Mg", 0.9822, 0.3164, 0.6191], ["O", 0.2828, 0.216, 0.656], ["In", 0.8298, 0.2028, 0.8888], ["Mg", 0.508, 0.1665, 0.9396], ["In", 0.6055, 0.8551, 0.7919], ["In", 0.1159, 0.7013, 0.7543], ["O", 0.3278, 0.1492, 0.6057], ["In", 0.5023, 0.7812, 0.633], ["O", 0.5069, 0.9997, 0.9627], ["O", 0.7464, 0.535, 0.8696], ["N", 0.9921, 0.9873, 0.6102], ["Mg", 0.5027, 0.674, 0.9408], ["Mg", 0.1292, 0.2663, 0.794], ["In", 0.4726, 0.3219, 0.6285], ["Mg", 0.9441, 0.5663, 0.875], ["O", 0.9988, 0.4954, 0.9612], ["O", 0.9759, 0.3046, 0.8052], ["N", 0.8553, 0.6733, 0.9612], ["O", 0.3337, 0.1656, 0.9603], ["N", 0.6431, 0.9817, 0.6509], ["N", 0.3743, 0.7732, 0.7878], ["Mg", 0.6798, 0.8041, 0.8906], ["O", 0.8268, 0.1503, 0.6038], ["In", 0.3459, 0.3478, 0.9404], ["In", 0.8253, 0.6934, 0.7758], ["N", 0.4728, 0.3392, 0.8369], ["Mg", 0.1647, 0.6377, 0.6264], ["Mg", 0.5124, 0.9923, 0.8952], ["O", 0.8239, 0.8539, 0.8599], ["In", 0.3313, 0.3141, 0.7498], ["O", 0.0181, 0.0147, 0.9621], ["N", 0.7737, 0.8508, 0.7674], ["O", 0.5059, 0.0038, 0.6054], ["Mg", 0.8233, 0.9964, 0.6235], ["In", 0.0485, 0.3593, 0.8467], ["In", 0.6724, 0.5005, 0.9457], ["O", 0.8448, 0.308, 0.6476], ["O", 0.5411, 0.6286, 0.8683], ["O", 0.7454, 0.5657, 0.8092], ["O", 0.4892, 0.2603, 0.7643], ["O", 0.3351, 0.6683, 0.608], ["O", 0.7105, 0.4892, 0.7128], ["O", 0.3342, 0.5104, 0.916], ["O", 0.1464, 0.3139, 0.6073], ["O", 0.6719, 0.8119, 0.6068], ["In", 0.3674, 0.6476, 0.882], ["In", 0.743, 0.8918, 0.6782], ["O", 0.822, 0.7954, 0.7065], ["Mg", 0.1654, 0.1627, 0.6218], ["O", 0.898, 0.5411, 0.7662], ["O", 0.6975, 0.0091, 0.8231], ["Mg", 0.0127, 0.8701, 0.7225], ["O", 0.9313, 0.0893, 0.6647], ["In", 0.8252, 0.4822, 0.6331], ["N", 0.1028, 0.6446, 0.9063], ["Mg", 0.12, 0.1718, 0.6822], ["Mg", 0.3441, 0.8451, 0.9459], ["O", 0.5038, 0.3494, 0.9165], ["O", 0.1676, 0.9816, 0.8621], ["N", 0.0558, 0.6761, 0.8299], ["O", 0.5193, 0.8214, 0.9091], ["O", 0.8446, 0.9861, 0.9139], ["O", 0.9783, 0.3056, 0.9201], ["Mg", 0.1764, 0.9914, 0.9454], ["O", 0.8092, 0.6366, 0.6059], ["In", 0.2679, 0.555, 0.7006], ["O", 0.5803, 0.1207, 0.8649], ["O", 0.6544, 0.3116, 0.6086], ["O", 0.8307, 0.1492, 0.9648], ["Mg", 0.458, 0.073, 0.7783], ["O", 0.9688, 0.1525, 0.8646], ["O", 0.2254, 0.6365, 0.6668], ["O", 0.5939, 0.6929, 0.8153], ["In", 0.1101, 0.8786, 0.8125], ["In", 0.2857, 0.1515, 0.8343], ["Mg", 0.8312, 0.3074, 0.9463], ["Mg", 0.5727, 0.3757, 0.7983], ["Mg", 0.8742, 0.0114, 0.8343], ["O", 0.1656, 0.3261, 0.9602], ["O", 0.4118, 0.3075, 0.7096], ["O", 0.3322, 0.6708, 0.9601], ["N", 0.164, 0.5499, 0.7399], ["In", 0.8966, 0.4919, 0.8092], ["N", 0.0746, 0.0619, 0.8129], ["In", 0.8434, 0.834, 0.9418], ["O", 0.1117, 0.3372, 0.6952], ["O", 0.9983, 0.4904, 0.6068], ["Mg", 0.137, 0.7441, 0.6788]]}, "structure_after_r2scan": {"lattice_angstrom": [[9.567, 5.524, 0.0], [-9.567, 5.524, 0.0], [0.0, 0.0, 49.321]], "sites_fractional": [["Ga", 0.0001, 0.5006, 0.5689], ["Ga", 0.1656, 0.8286, 0.5698], ["Ga", 0.9976, 0.9954, 0.5716], ["Ga", 0.1649, 0.3327, 0.57], ["Ga", 0.3349, 0.6667, 0.5705], ["Ga", 0.3314, 0.1627, 0.5673], ["Ga", 0.4964, 0.4976, 0.5688], ["Ga", 0.6655, 0.8291, 0.5687], ["Ga", 0.4996, 0.9991, 0.568], ["Ga", 0.6643, 0.33, 0.57], ["Ga", 0.8287, 0.6614, 0.5683], ["Ga", 0.8317, 0.1634, 0.5664], ["N", 0.1679, 0.6639, 0.556], ["N", 0.3313, 0.9965, 0.5555], ["N", 0.1639, 0.1641, 0.5566], ["N", 0.3308, 0.499, 0.5565], ["N", 0.5001, 0.8318, 0.5562], ["N", 0.4992, 0.3311, 0.5562], ["N", 0.6637, 0.6629, 0.5555], ["N", 0.8328, 0.9956, 0.5559], ["N", 0.6653, 0.1666, 0.5554], ["N", 0.8308, 0.4955, 0.5564], ["N", 0.9977, 0.8295, 0.5565], ["N", 0.9994, 0.3334, 0.5558], ["Ga", 0.1673, 0.6665, 0.5166], ["Ga", 0.3327, 0.9991, 0.5161], ["Ga", 0.1654, 0.1662, 0.5168], ["Ga", 0.3326, 0.5, 0.5168], ["Ga", 0.4998, 0.8327, 0.5165], ["Ga", 0.5004, 0.3333, 0.5164], ["Ga", 0.6664, 0.6663, 0.5161], ["Ga", 0.8338, 0.9988, 0.5164], ["Ga", 0.6663, 0.1671, 0.516], ["Ga", 0.833, 0.4992, 0.5165], ["Ga", 0.0, 0.8335, 0.5169], ["Ga", 0.0008, 0.3341, 0.5163], ["N", 0.0, 0.5, 0.5032], ["N", 0.1667, 0.8333, 0.5032], ["N", 0.0, 0.0, 0.5032], ["N", 0.1667, 0.3333, 0.5032], ["N", 0.3333, 0.6667, 0.5032], ["N", 0.3333, 0.1667, 0.5032], ["N", 0.5, 0.5, 0.5032], ["N", 0.6667, 0.8333, 0.5032], ["N", 0.5, 0.0, 0.5032], ["N", 0.6667, 0.3333, 0.5032], ["N", 0.8333, 0.6667, 0.5032], ["N", 0.8333, 0.1667, 0.5032], ["Ga", 0.0, 0.5, 0.4636], ["Ga", 0.1667, 0.8333, 0.4636], ["Ga", 0.0, 0.0, 0.4636], ["Ga", 0.1667, 0.3333, 0.4636], ["Ga", 0.3333, 0.6667, 0.4636], ["Ga", 0.3333, 0.1667, 0.4636], ["Ga", 0.5, 0.5, 0.4636], ["Ga", 0.6667, 0.8333, 0.4636], ["Ga", 0.5, 0.0, 0.4636], ["Ga", 0.6667, 0.3333, 0.4636], ["Ga", 0.8333, 0.6667, 0.4636], ["Ga", 0.8333, 0.1667, 0.4636], ["N", 0.1667, 0.6667, 0.4506], ["N", 0.3333, 1.0, 0.4506], ["N", 0.1667, 0.1667, 0.4506], ["N", 0.3333, 0.5, 0.4506], ["N", 0.5, 0.8333, 0.4506], ["N", 0.5, 0.3333, 0.4506], ["N", 0.6667, 0.6667, 0.4506], ["N", 0.8333, 1.0, 0.4506], ["N", 0.6667, 0.1667, 0.4506], ["N", 0.8333, 0.5, 0.4506], ["N", 0.0, 0.8333, 0.4506], ["N", 1.0, 0.3333, 0.4506], ["Ga", 0.1667, 0.6667, 0.4109], ["Ga", 0.3333, 1.0, 0.4109], ["Ga", 0.1667, 0.1667, 0.4109], ["Ga", 0.3333, 0.5, 0.4109], ["Ga", 0.5, 0.8333, 0.4109], ["Ga", 0.5, 0.3333, 0.4109], ["Ga", 0.6667, 0.6667, 0.4109], ["Ga", 0.8333, 1.0, 0.4109], ["Ga", 0.6667, 0.1667, 0.4109], ["Ga", 0.8333, 0.5, 0.4109], ["Ga", 0.0, 0.8333, 0.4109], ["Ga", 1.0, 0.3333, 0.4109], ["N", 0.0, 0.5, 0.3979], ["N", 0.1667, 0.8333, 0.3979], ["N", 0.0, 0.0, 0.3979], ["N", 0.1667, 0.3333, 0.3979], ["N", 0.3333, 0.6667, 0.3979], ["N", 0.3333, 0.1667, 0.3979], ["N", 0.5, 0.5, 0.3979], ["N", 0.6667, 0.8333, 0.3979], ["N", 0.5, 0.0, 0.3979], ["N", 0.6667, 0.3333, 0.3979], ["N", 0.8333, 0.6667, 0.3979], ["N", 0.8333, 0.1667, 0.3979], ["Ga", 0.0, 0.5, 0.3582], ["Ga", 0.1667, 0.8333, 0.3582], ["Ga", 0.0, 0.0, 0.3582], ["Ga", 0.1667, 0.3333, 0.3582], ["Ga", 0.3333, 0.6667, 0.3582], ["Ga", 0.3333, 0.1667, 0.3582], ["Ga", 0.5, 0.5, 0.3582], ["Ga", 0.6667, 0.8333, 0.3582], ["Ga", 0.5, 0.0, 0.3582], ["Ga", 0.6667, 0.3333, 0.3582], ["Ga", 0.8333, 0.6667, 0.3582], ["Ga", 0.8333, 0.1667, 0.3582], ["N", 0.1667, 0.6667, 0.3453], ["N", 0.3333, 1.0, 0.3453], ["N", 0.1667, 0.1667, 0.3453], ["N", 0.3333, 0.5, 0.3453], ["N", 0.5, 0.8333, 0.3453], ["N", 0.5, 0.3333, 0.3453], ["N", 0.6667, 0.6667, 0.3453], ["N", 0.8333, 1.0, 0.3453], ["N", 0.6667, 0.1667, 0.3453], ["N", 0.8333, 0.5, 0.3453], ["N", 0.0, 0.8333, 0.3453], ["N", 1.0, 0.3333, 0.3453], ["H", 0.3333, 1.0, 0.3246], ["H", 0.1667, 0.1667, 0.3246], ["H", 0.3333, 0.5, 0.3246], ["H", 0.5, 0.8333, 0.3246], ["H", 0.6667, 0.6667, 0.3246], ["H", 0.6667, 0.1667, 0.3246], ["H", 0.8333, 0.5, 0.3246], ["H", 0.0, 0.8333, 0.3246], ["H", 1.0, 0.3333, 0.3246], ["Ga", 0.0001, 0.5035, 0.9997], ["Ga", 0.1697, 0.8376, 0.0002], ["Ga", 0.0035, 0.0056, 0.0], ["Ga", 0.1674, 0.3363, 0.9993], ["Ga", 0.3333, 0.671, 0.9987], ["Ga", 0.3369, 0.1729, 0.9993], ["Ga", 0.5017, 0.506, 0.0017], ["Ga", 0.6675, 0.8364, 0.0002], ["Ga", 0.5036, 0.0051, 1.0], ["Ga", 0.6693, 0.3371, 0.9986], ["Ga", 0.8396, 0.6713, 0.9987], ["Ga", 0.832, 0.1664, 0.0018], ["N", 0.1677, 0.6696, 0.0126], ["N", 0.3359, 0.0059, 0.0126], ["N", 0.1701, 0.1722, 0.0126], ["N", 0.3318, 0.5038, 0.0125], ["N", 0.4998, 0.8352, 0.0127], ["N", 0.5011, 0.3377, 0.0128], ["N", 0.6713, 0.6712, 0.0129], ["N", 0.8356, 0.0007, 0.0134], ["N", 0.6676, 0.1702, 0.0137], ["N", 0.8359, 0.5042, 0.0131], ["N", 0.004, 0.8393, 0.0128], ["N", 0.0021, 0.3368, 0.0125], ["Ga", 0.1668, 0.6669, 0.0523], ["Ga", 0.3338, 0.001, 0.0523], ["Ga", 0.1674, 0.1675, 0.0524], ["Ga", 0.3327, 0.5006, 0.0524], ["Ga", 0.4998, 0.8334, 0.0523], ["Ga", 0.5004, 0.3334, 0.0524], ["Ga", 0.6682, 0.6676, 0.0524], ["Ga", 0.8336, 0.9996, 0.0528], ["Ga", 0.6664, 0.1674, 0.0527], ["Ga", 0.8334, 0.5005, 0.0523], ["Ga", 0.0001, 0.8337, 0.0523], ["Ga", 0.0006, 0.3342, 0.0524], ["N", 0.0, 0.5, 0.0656], ["N", 0.1667, 0.8333, 0.0656], ["N", 0.0, 0.0, 0.0656], ["N", 0.1667, 0.3333, 0.0656], ["N", 0.3333, 0.6667, 0.0656], ["N", 0.3333, 0.1667, 0.0656], ["N", 0.5, 0.5, 0.0656], ["N", 0.6667, 0.8333, 0.0656], ["N", 0.5, 0.0, 0.0656], ["N", 0.6667, 0.3333, 0.0656], ["N", 0.8333, 0.6667, 0.0656], ["N", 0.8333, 0.1667, 0.0656], ["Ga", 0.0, 0.5, 0.1053], ["Ga", 0.1667, 0.8333, 0.1053], ["Ga", 0.0, 0.0, 0.1053], ["Ga", 0.1667, 0.3333, 0.1053], ["Ga", 0.3333, 0.6667, 0.1053], ["Ga", 0.3333, 0.1667, 0.1053], ["Ga", 0.5, 0.5, 0.1053], ["Ga", 0.6667, 0.8333, 0.1053], ["Ga", 0.5, 0.0, 0.1053], ["Ga", 0.6667, 0.3333, 0.1053], ["Ga", 0.8333, 0.6667, 0.1053], ["Ga", 0.8333, 0.1667, 0.1053], ["N", 0.1667, 0.6667, 0.1183], ["N", 0.3333, 1.0, 0.1183], ["N", 0.1667, 0.1667, 0.1183], ["N", 0.3333, 0.5, 0.1183], ["N", 0.5, 0.8333, 0.1183], ["N", 0.5, 0.3333, 0.1183], ["N", 0.6667, 0.6667, 0.1183], ["N", 0.8333, 1.0, 0.1183], ["N", 0.6667, 0.1667, 0.1183], ["N", 0.8333, 0.5, 0.1183], ["N", 0.0, 0.8333, 0.1183], ["N", 1.0, 0.3333, 0.1183], ["Ga", 0.1667, 0.6667, 0.158], ["Ga", 0.3333, 1.0, 0.158], ["Ga", 0.1667, 0.1667, 0.158], ["Ga", 0.3333, 0.5, 0.158], ["Ga", 0.5, 0.8333, 0.158], ["Ga", 0.5, 0.3333, 0.158], ["Ga", 0.6667, 0.6667, 0.158], ["Ga", 0.8333, 1.0, 0.158], ["Ga", 0.6667, 0.1667, 0.158], ["Ga", 0.8333, 0.5, 0.158], ["Ga", 0.0, 0.8333, 0.158], ["Ga", 1.0, 0.3333, 0.158], ["N", 0.0, 0.5, 0.171], ["N", 0.1667, 0.8333, 0.171], ["N", 0.0, 0.0, 0.171], ["N", 0.1667, 0.3333, 0.171], ["N", 0.3333, 0.6667, 0.171], ["N", 0.3333, 0.1667, 0.171], ["N", 0.5, 0.5, 0.171], ["N", 0.6667, 0.8333, 0.171], ["N", 0.5, 0.0, 0.171], ["N", 0.6667, 0.3333, 0.171], ["N", 0.8333, 0.6667, 0.171], ["N", 0.8333, 0.1667, 0.171], ["Ga", 0.0, 0.5, 0.2106], ["Ga", 0.1667, 0.8333, 0.2106], ["Ga", 0.0, 0.0, 0.2106], ["Ga", 0.1667, 0.3333, 0.2106], ["Ga", 0.3333, 0.6667, 0.2106], ["Ga", 0.3333, 0.1667, 0.2106], ["Ga", 0.5, 0.5, 0.2106], ["Ga", 0.6667, 0.8333, 0.2106], ["Ga", 0.5, 0.0, 0.2106], ["Ga", 0.6667, 0.3333, 0.2106], ["Ga", 0.8333, 0.6667, 0.2106], ["Ga", 0.8333, 0.1667, 0.2106], ["N", 0.1667, 0.6667, 0.2236], ["N", 0.3333, 1.0, 0.2236], ["N", 0.1667, 0.1667, 0.2236], ["N", 0.3333, 0.5, 0.2236], ["N", 0.5, 0.8333, 0.2236], ["N", 0.5, 0.3333, 0.2236], ["N", 0.6667, 0.6667, 0.2236], ["N", 0.8333, 1.0, 0.2236], ["N", 0.6667, 0.1667, 0.2236], ["N", 0.8333, 0.5, 0.2236], ["N", 0.0, 0.8333, 0.2236], ["N", 1.0, 0.3333, 0.2236], ["H", 0.3333, 1.0, 0.2443], ["H", 0.1667, 0.1667, 0.2443], ["H", 0.3333, 0.5, 0.2443], ["H", 0.5, 0.8333, 0.2443], ["H", 0.6667, 0.6667, 0.2443], ["H", 0.6667, 0.1667, 0.2443], ["H", 0.8333, 0.5, 0.2443], ["H", 0.0, 0.8333, 0.2443], ["H", 1.0, 0.3333, 0.2443], ["O", 0.5248, 0.1441, 0.7127], ["O", 0.0462, 0.9063, 0.9134], ["Mg", 0.005, 0.0401, 0.7718], ["Mg", 0.8899, 0.5196, 0.7285], ["O", 0.6966, 0.3369, 0.8098], ["In", 0.3322, 0.9833, 0.6253], ["O", 0.6645, 0.8423, 0.9624], ["In", 0.9921, 0.8207, 0.6254], ["O", 0.153, 0.0712, 0.7053], ["Mg", 0.6732, 0.1218, 0.7338], ["In", 0.2587, 0.7278, 0.826], ["O", 0.0359, 0.7279, 0.7143], ["In", 0.8925, 0.2668, 0.6843], ["Mg", 0.6773, 0.1595, 0.6245], ["O", 0.6623, 0.6822, 0.9181], ["N", 0.164, 0.8152, 0.6079], ["O", 0.6724, 0.1508, 0.9183], ["In", 0.3456, 0.6149, 0.7675], ["O", 0.4987, 0.5215, 0.9639], ["O", 0.3552, 0.0036, 0.9176], ["O", 0.3584, 0.0522, 0.814], ["N", 0.6676, 0.3332, 0.961], ["O", 0.1788, 0.842, 0.9623], ["N", 0.3505, 0.4496, 0.7894], ["In", 0.4209, 0.5401, 0.8306], ["Mg", 0.6675, 0.0059, 0.944], ["In", 0.3475, 0.1411, 0.6893], ["In", 0.2022, 0.8799, 0.8888], ["In", 0.5114, 0.98, 0.6844], ["In", 0.0383, 0.3503, 0.7388], ["O", 0.498, 0.4993, 0.6059], ["Mg", 0.025, 0.6817, 0.9435], ["Mg", 0.5729, 0.5308, 0.8899], ["Mg", 0.5868, 0.3328, 0.7264], ["N", 0.1171, 0.2331, 0.7552], ["Mg", 0.7144, 0.6991, 0.8421], ["N", 0.6079, 0.7068, 0.6624], ["In", 0.553, 0.5332, 0.6891], ["In", 0.6565, 0.3569, 0.8534], ["Mg", 0.5065, 0.0235, 0.8369], ["N", 0.8444, 0.3151, 0.7231], ["N", 0.8761, 0.4033, 0.8611], ["N", 0.965, 0.6796, 0.657], ["N", 0.4522, 0.5962, 0.7277], ["N", 0.6456, 0.9561, 0.7117], ["Mg", 0.77, 0.2127, 0.8003], ["Mg", 0.9812, 0.1679, 0.9437], ["O", 0.371, 0.8661, 0.8616], ["O", 0.6299, 0.0945, 0.7723], ["N", 0.3271, 0.9657, 0.6683], ["In", 0.9917, 0.011, 0.884], ["Mg", 0.8582, 0.6797, 0.69], ["N", 0.248, 0.5522, 0.8473], ["In", 0.1527, 0.5038, 0.9354], ["Mg", 0.6559, 0.646, 0.6253], ["In", 0.652, 0.7951, 0.7325], ["N", 0.0623, 0.8821, 0.7673], ["O", 0.6313, 0.4589, 0.6551], ["Mg", 0.9832, 0.324, 0.6196], ["O", 0.2873, 0.2383, 0.6561], ["In", 0.824, 0.2316, 0.8882], ["Mg", 0.5061, 0.1711, 0.9413], ["In", 0.6056, 0.8888, 0.792], ["In", 0.1318, 0.7369, 0.7557], ["O", 0.3284, 0.1592, 0.606], ["In", 0.5031, 0.7901, 0.634], ["O", 0.5049, 0.0055, 0.9627], ["O", 0.7484, 0.5701, 0.8689], ["N", 0.9923, 0.9965, 0.6106], ["Mg", 0.5018, 0.6831, 0.9413], ["Mg", 0.139, 0.2976, 0.7948], ["In", 0.475, 0.3337, 0.6283], ["Mg", 0.9497, 0.6008, 0.8737], ["O", 0.999, 0.5044, 0.9613], ["O", 0.9785, 0.3267, 0.8052], ["N", 0.856, 0.6802, 0.9601], ["O", 0.334, 0.1762, 0.9603], ["N", 0.6439, 0.993, 0.6507], ["N", 0.3687, 0.7994, 0.7879], ["Mg", 0.6704, 0.8246, 0.8913], ["O", 0.8279, 0.1607, 0.6037], ["In", 0.347, 0.3574, 0.9402], ["In", 0.8352, 0.7301, 0.7748], ["N", 0.4745, 0.3741, 0.839], ["Mg", 0.1687, 0.6496, 0.6262], ["Mg", 0.5101, 0.0149, 0.8952], ["O", 0.8181, 0.8837, 0.86], ["In", 0.3409, 0.3486, 0.7488], ["O", 0.0169, 0.0219, 0.9618], ["N", 0.7786, 0.8865, 0.7683], ["O", 0.5081, 0.0135, 0.6053], ["Mg", 0.8186, 0.0016, 0.622], ["In", 0.044, 0.3853, 0.8465], ["In", 0.6708, 0.5087, 0.9449], ["O", 0.8461, 0.3201, 0.648], ["O", 0.5289, 0.6563, 0.8694], ["O", 0.745, 0.6041, 0.8083], ["O", 0.4971, 0.298, 0.7641], ["O", 0.3382, 0.6768, 0.6083], ["O", 0.724, 0.5229, 0.7134], ["O", 0.3324, 0.5212, 0.9162], ["O", 0.1462, 0.3209, 0.6072], ["O", 0.6697, 0.8189, 0.6065], ["In", 0.3442, 0.6688, 0.8849], ["In", 0.7534, 0.9191, 0.6785], ["O", 0.8366, 0.8287, 0.7078], ["Mg", 0.1661, 0.1721, 0.6225], ["O", 0.9103, 0.5787, 0.7672], ["O", 0.6975, 0.0431, 0.8232], ["Mg", 0.0293, 0.9047, 0.7231], ["O", 0.9401, 0.1177, 0.6669], ["In", 0.8274, 0.4935, 0.6338], ["N", 0.1304, 0.6704, 0.9048], ["Mg", 0.1308, 0.2044, 0.6833], ["Mg", 0.3463, 0.8518, 0.9439], ["O", 0.5064, 0.371, 0.9152], ["O", 0.1723, 0.0216, 0.8642], ["N", 0.0569, 0.7128, 0.8306], ["O", 0.5091, 0.8411, 0.9115], ["O", 0.8414, 0.9994, 0.9148], ["O", 0.975, 0.3182, 0.9201], ["Mg", 0.1777, 0.0013, 0.9449], ["O", 0.8133, 0.6453, 0.6062], ["In", 0.2805, 0.5845, 0.702], ["O", 0.591, 0.1534, 0.8661], ["O", 0.6563, 0.3215, 0.6088], ["O", 0.8287, 0.1569, 0.9648], ["Mg", 0.4702, 0.1201, 0.7797], ["O", 0.964, 0.1797, 0.8652], ["O", 0.25, 0.6696, 0.6671], ["O", 0.5879, 0.7271, 0.8163], ["In", 0.1159, 0.9144, 0.812], ["In", 0.288, 0.1854, 0.8359], ["Mg", 0.8278, 0.315, 0.9467], ["Mg", 0.5646, 0.4163, 0.7986], ["Mg", 0.8735, 0.0431, 0.8345], ["O", 0.1642, 0.3324, 0.9601], ["O", 0.4252, 0.339, 0.7091], ["O", 0.3301, 0.6768, 0.9604], ["N", 0.1741, 0.5815, 0.7409], ["In", 0.8926, 0.5292, 0.8101], ["N", 0.0796, 0.0947, 0.8135], ["In", 0.8421, 0.8425, 0.9416], ["O", 0.1206, 0.3697, 0.6962], ["O", 0.0011, 0.4993, 0.6072], ["Mg", 0.1489, 0.7678, 0.6787]]}, "definitions": "The barrier for holes is the channel's valence edge less the insulator's, and that for electrons is the insulator's conduction edge less the channel's. By our own rule, the glass's valence edge passes over one filled level for every 20 anions, which in oxides usually puts it 0.2 to 0.7 eV under the highest, and with nitrogen can put it further. Its conduction edge passes over up to as many empty levels that are spread over fewer than ten atoms.", "run_times": ["r²SCAN and HSE06 on the channel's crystal (4 atoms): 11 s on 16 vCPUs (Intel Xeon).", "melt, quench and vibrations of the glass with PET-MAD, 6 runs (129 atoms): 2,759 to 9,481 s each on 4 vCPUs (AMD EPYC).", "r²SCAN relaxation of the glass in the DFT code, with no result, 2 runs: 145 to 755 s each on 16 vCPUs (AMD EPYC).", "r²SCAN relaxation of the glass in the DFT code, 4 runs (129 atoms): 203 to 633 s each on 16 vCPUs (AMD EPYC, Intel Xeon).", "levels of the glass in the DFT code, once with HSE06 and twice with dielectric-dependent PBE0, 4 runs (129 atoms): 451 to 927 s each on 16 vCPUs (AMD EPYC, Intel Xeon).", "melt and quench of the insulator on the channel with PET-MAD, 10 runs (314 atoms): 1,053 to 3,065 s each on 16 vCPUs (AMD EPYC, Intel Xeon).", "r²SCAN relaxation of the stack in the DFT code, 10 runs (404 atoms): 424 to 1,128 s each on 16 vCPUs (AMD EPYC, Intel Xeon)."]}